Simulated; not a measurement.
{"property": "binding of a point defect to a dislocation", "host": "GaAs", "host_structure": "zinc-blende", "dislocation": "perfect 60° dislocation", "burgers_vector": "1/2⟨110⟩, 4.01 Å long", "line": "⟨110⟩", "glide_plane": "{111}", "core": "Ga core", "form": "glide set, with a 5/7 ring and a single period (rings as seen along the line)", "defect": "Al in place of Ga", "series": ["Substitutes for Ga, and its vacancy, at the perfect 60° dislocation (Ga core) in GaAs, by defect", "Al in place of Ga at the dislocations of GaAs, by dislocation"], "definition": "The defect's energy in the perfect crystal less that at its best place found at the core, each over the same cell without it, so that a positive value means attraction. The defect is defined by the atoms added and removed, and may take any shape. The main value has the Fermi level at the middle of each method's own gap, and on each side the charge that HSE06 makes stable there, among those found. The cores' own bands keep their filling.", "cell": "A periodic cell of 576 atoms, 16.0 Å long along the line, has two straight dislocations of opposite sign. Each lies 20 Å from the nearest other, and the cell was strained to cancel its mean stress, except along the line. They were begun undissociated, and the cell is too small for widely split partials. The two cores are chemically unlike, and can carry opposite charges, which shifts each one's electrostatic potential. One dislocation takes the defect.", "method": "Plane-wave PAW DFT in our DFT code, at 0 K, with no vibrations or spin–orbit coupling. Every run has a cutoff of 330 eV (the middle of its fade, and below the program's default for many elements), with our DFT code's larger frozen core for As, and Gaussian smearing of 0.01 eV. r²SCAN relaxed the structures, at its own lattice. The values in HSE06 and a dielectric-dependent r²SCAN hybrid (8.6% exact exchange, which is 1/ε∞ in r²SCAN) are single points on those. Each supercell's energy follows our DFT code's search for lower electronic states, magnetic ones included. The reference is a perfect supercell of 576 atoms with the same length along the line. Forces are under 0.02 eV/Å, at the k-point (¼, ¼, ¼). Charged cells have Kumagai and Oba's correction, with r²SCAN's static permittivity (a mean of 13.7), and the two cells are aligned by the potential at the atoms farthest from the cores. A charge counts only where our own test finds its carriers bound to the defect, and not spread through the cell or along a core. A carrier that only a hybrid's own relaxation would trap is missed.", "search": "At the core the learned potential PET-MAD made 56 relaxations, from unlike sites and from random leaps. At each charge of the main search another learned potential relaxed 33 starts. DFT relaxed 25 structures: the lowest of those and some sites picked for their strain or bonding, and at other charges its own lowest and some with a bond opened. The perfect crystal was searched likewise, with 3 in DFT.", "known_errors": "This kind of calculation missed its small check against measurements. In Si, r²SCAN binds neutral O 44% and neutral B 90% more strongly than measured, and neutral Au 53% more weakly, though measurements average over sites. A weaker check of sites, mostly against images of nitride alloys, passed with 9 of 10: in eight cases in GaN, AlN and diamond (four from one experiment) r²SCAN puts the solute on the observed side of the core, as its size alone would, and in GaN it picks the dislocation that gathers more Al, but not the one that gathers more Mg. Binding energies in other hosts, and the charge levels, are unchecked. In 15 repeats, a cell with 1.8 times the atoms changed r²SCAN's binding by 0.025 eV (3%) on average, and by up to 0.08 eV (20%) for a charged dopant in GaAs. In 5, a longer line changed it by 0.016 eV (1%) on average. In 29 random cases, two searches from different seeds, one twice as wide and neither with exchanges of atoms, gave main values within 0.05 eV in 25. For a vacancy and an interstitial in SiC they differed by 0.6 and 0.7 eV (19 and 66%). In 6 cases the energy at some charge differed by over 0.1 eV, so the other charges and the levels are less sure. On 67 bindings in 14 semiconductors, r²SCAN in VASP differed by 0.024 eV (2%) on average, and at most by 0.18 eV (43%), for Cu in InP. That leaves out five in which VASP ended in another spin state, and those in which it gave no value. In 58 tests of r²SCAN, PBEsol and RPBE on small cells, these settings gave forces within 0.5% of those at 600 eV with the default cores.", "doubts": ["Some of these results are doubtful; see the notes after them."], "charge": {"at_the_core": 0, "in_the_perfect_crystal": 0}, "binding_energy_eV": {"r²SCAN": 0.02, "HSE06": 0.02, "dielectric-dependent r²SCAN hybrid": 0.02}, "agreement": "At least one is within 0.03 eV of zero, so the sign is unsure. They span 0.00 eV, or 0% of their mean size.", "by_charge": {"+2": {"r²SCAN at the core": "leaves holes in a band", "r²SCAN in the perfect crystal": "leaves holes in a band"}, "0": {"r²SCAN at the core": "4 As at 2.42–2.52 Å, 0.0 μB", "r²SCAN in the perfect crystal": "4 As at 2.45 Å, 0.0 μB", "binding_eV": {"r²SCAN": 0.02, "HSE06": 0.02}}, "−1": {"r²SCAN at the core": "4 As at 2.40–2.44 Å, 1.0 μB, but not stable while the clean core is neutral, so the core itself may hold these carriers", "r²SCAN in the perfect crystal": "not calculated"}, "−2": {"r²SCAN at the core": "4 As at 2.39–2.43 Å, 0.0 μB, but not stable while the clean core is neutral, so the core itself may hold these carriers", "r²SCAN in the perfect crystal": "leaves electrons in a band"}}, "charge_levels": {"about": "Transitions between the charges that count, in eV above the perfect crystal's valence edge, so with no shallow, hydrogen-like ones. HSE06 has only the charges that r²SCAN makes stable, or nearly so, in or near its gap, at the core or in the crystal. The core's are given only within the window in which the clean core stays neutral, as judged by the clean array's bands and by opening or forming a bond to trap two carriers, with like trials of one.", "r²SCAN": {"crystal's_gap": 0.96, "in_the_perfect_crystal": "none found", "window": [0.16, 0.72], "at_the_core": "none found", "binding_eV_with_the_Fermi_level_at_the_window's_ends": [0.02, 0.02]}, "HSE06": {"crystal's_gap": 1.36, "in_the_perfect_crystal": "none found", "window": [0.17, 1.08], "at_the_core": "none found", "binding_eV_with_the_Fermi_level_at_the_window's_ends": [0.02, 0.02]}}, "by_place": {"about": "r²SCAN's binding at each unlike place that it relaxed, with the charge 0 there and in the perfect crystal.", "columns": ["x from the core's middle (Å)", "y", "the clean site's volume (% over the crystal's)", "nearest atoms", "binding (eV)"], "rows": [[5.5, 0.5, -0.4, "4 As at 2.42–2.52 Å", 0.02], [-3.4, 0.6, -1.1, "4 As at 2.41–2.54 Å", 0.02], [2.4, -2.7, 10.3, "4 As at 2.47–2.64 Å", 0.02], [-1.6, 4.0, -6.4, "4 As at 2.40–2.45 Å", 0.01], [-9.5, -9.4, 0.2, "4 As at 2.45–2.46 Å", 0.0, "between the dislocations"], [1.7, 4.0, -6.6, "4 As at 2.39–2.45 Å", -0.03], [2.2, 0.8, -1.6, "3 As + 1 Ga at 2.41–2.47 Å", -0.17], [-0.2, 1.0, 16.6, "2 As + 1 Ga at 2.37–2.44 Å", -0.46]]}, "structures_in_r²SCAN": {"about": "Of the main states. Atoms are given in Å from the guest, with z along the line, and at the core y normal to {111}. The crystal's nearest neighbours are 2.45 Å apart. A Löwdin charge depends on its basis, and suits only a comparison of the two places.", "clean_core": {"period_ang": 4.01, "in_8.02_ang_of_line": {"rings_of_3_4_5_or_7_atoms": {"5": 2, "7": 6}, "atoms_without_their_four_usual_neighbours": {"Ga bonded to 2 As and 1 Ga": 2, "Ga bonded to 3 As and 1 Ga": 2}}, "shortest_and_longest_bonds_ang": {"Ga–As": [2.38, 2.65], "Ga–Ga": [2.42, 2.42]}, "least_and_greatest_bond_angle_deg": [93, 143]}, "at_the_core": {"ang_from_the_core's_middle": 5.5, "side": "the extra half-plane's (compressed)", "clean_site's_Voronoi_volume_percent_over_the_crystal's": -0.4, "clean_site's_neighbours": {"As": 4}, "electron's_potential_energy_at_the_clean_site_over_the_far_atoms'_eV": -0.04, "nearest_atoms": "4 As at 2.42–2.52 Å", "ang_off_its_site": 0.02, "host_atoms_that_moved_over_0.3_bonds": 0, "Lowdin_charge_e": 0.38, "moment_added_to_the_cell_muB": 0.0, "atoms": ["Al 0.00 0.00 0.00", "As 1.07 -0.88 1.99", "As 1.07 -0.88 -2.01", "As 0.58 2.41 0.15", "As -2.40 -0.78 0.04", "Ga -0.43 3.34 -1.84", "Ga 0.55 -3.31 1.87", "Ga -3.32 0.27 -1.92", "Ga -3.33 0.28 2.09", "Ga 0.55 -3.31 -2.14", "Ga 3.45 -0.03 1.98", "Ga -0.43 3.34 2.17", "Ga 3.45 -0.03 -2.03", "Ga 0.02 -0.01 4.01", "Ga 0.02 -0.01 -4.01", "As -2.72 2.63 -1.72", "Ga 2.88 3.25 0.08", "Ga -3.03 -3.20 -0.20"]}, "in_the_perfect_crystal": {"nearest_atoms": "4 As at 2.45 Å", "ang_off_its_site": 0.0, "host_atoms_that_moved_over_0.3_bonds": 0, "Lowdin_charge_e": 0.36, "moment_added_to_the_cell_muB": 0.0, "relaxation_volume_from_the_cell's_pressure_ang3": 0.3, "atoms": ["Al 0.00 0.00 0.00", "As 0.00 2.45 0.00", "As -2.31 -0.82 0.00", "As 1.16 -0.82 -2.00", "As 1.16 -0.82 2.00", "Ga 1.16 -3.27 -2.01", "Ga -2.32 -3.27 0.00", "Ga 3.47 0.00 -2.01", "Ga -1.16 3.28 -2.00", "Ga -1.16 3.28 2.00", "Ga 0.00 0.00 -4.01", "Ga 1.16 -3.27 2.01", "Ga 0.00 0.00 4.01", "Ga 2.31 3.28 0.00", "Ga -3.47 0.00 -2.00", "Ga -3.47 0.00 2.00", "Ga 3.47 0.00 2.01"]}}, "notes_on_the_results": {"doubts": ["The defect is hardly bound or is repelled, so the value is only that of the best place tried, 5 Å from the core's middle, and would tend to zero farther out."]}, "run_times": ["r²SCAN relaxation of the host alone in the dipole's cell, with a search for lower electronic states, in our DFT code (576 atoms): 45 s on one H200.", "a search of a defect's sites and shapes, with the learned potential PET-MAD, 2 runs (576 atoms): 189 to 199 s each on 16 vCPUs (AMD EPYC, Intel Xeon).", "r²SCAN relaxation of the defect in the dipole's cell, with a search for lower electronic states, in our DFT code, 25 runs (576 atoms): 47 to 105 s each on one H100.", "relaxations with a learned potential, and not DFT, 7 runs (576 atoms): 3 to 13 s each on one shared H100.", "r²SCAN relaxation of the host after the guest has left, in the dipole's cell, with a search for lower electronic states, in our DFT code, 2 runs (576 atoms): 64 to 73 s each on one H100.", "HSE06 single point of the defect in the dipole's cell, with a search for lower electronic states, in our DFT code, 3 runs (576 atoms): 104 to 116 s each on one H100.", "HSE06 single point of the host alone in the dipole's cell, with a search for lower electronic states, in our DFT code (576 atoms): 92 s on one H200.", "r²SCAN relaxation of carriers that the clean core traps, in the dipole's cell, with a search for lower electronic states, in our DFT code, 5 runs (576 atoms): 67 to 129 s each on one H100.", "r²SCAN relaxation of carriers that the clean core traps, in the dipole's cell, with a search for lower electronic states, in our DFT code (576 atoms): 73 s on one H200.", "dielectric-dependent r²SCAN hybrid single point of the defect in the dipole's cell, with a search for lower electronic states, in our DFT code (576 atoms): 133 s on one H100.", "dielectric-dependent r²SCAN hybrid single point of the host alone in the dipole's cell, with a search for lower electronic states, in our DFT code (576 atoms): 111 s on one H200.", "r²SCAN relaxation of the host alone in the perfect supercell, with a search for lower electronic states, in our DFT code (576 atoms): 41 s on one H100.", "r²SCAN relaxation of the defect in the perfect supercell, with a search for lower electronic states, in our DFT code, 3 runs (576 atoms): 44 to 63 s each on one H100.", "HSE06 single point of the defect in the perfect supercell, with a search for lower electronic states, in our DFT code (576 atoms): 97 s on one H100.", "HSE06 single point of the host alone in the perfect supercell, with a search for lower electronic states, in our DFT code (576 atoms): 87 s on one H200.", "dielectric-dependent r²SCAN hybrid single point of the defect in the perfect supercell, with a search for lower electronic states, in our DFT code (576 atoms): 128 s on one H100.", "dielectric-dependent r²SCAN hybrid single point of the host alone in the perfect supercell, with a search for lower electronic states, in our DFT code (576 atoms): 114 s on one H200."]}